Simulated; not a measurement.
{"formula": "La3BeVS7", "space_group": "P6_3", "property": "band gap", "method": {"name": "HSE06, without phonons or spin–orbit coupling", "program": "dft", "known_error": "In our tests on 44 magnetic insulators of 3d metals, HSE06 missed the measured gap, mostly an edge of absorption, by 0.7 eV on average, and was usually too wide."}, "notes": ["HSE06 can open a false gap in a magnetic chalcogenide, pnictide or intermetallic compound of V, Cr, Fe, Co or Ni that is really a metal, or make a real gap far too wide: in one of our tests three times the measured one.", "The remaining notes are on the crystal's structure and ground state.", "r²SCAN can choose the wrong magnetic order, or give one to a crystal that really has none."], "caution": "The crystal's structure or ground state is in some doubt; see the notes after the results.", "values": {"band_gap_eV": 1.21, "gap_type": "direct", "valence_top_at": "Γ", "conduction_bottom_at": "Γ", "least_direct_gap_eV": 1.21}, "structure": {"cell": {"a": 10.167, "c": 6.007}, "sites": [["La", "6c", 0.1419, 0.3908, 0], ["Be", "2b", "1/3", "2/3", 0.4137], ["V", "2a", 0, 0, 0.3001], ["S", "2b", "1/3", "2/3", 0.7634], ["S", "6c", 0.0799, 0.218, 0.5529], ["S", "6c", 0.1119, 0.5916, 0.2856]], "relaxed_in": "r²SCAN", "starting_structure": "a calculated one from the Materials Project"}, "ground_state": {"method": "r²SCAN", "program": "dft", "energy_above_hull_meV_per_atom": 27, "band_gap_eV": 0.19, "magnetic_order": "ferromagnetic", "kind_of_order_is_decided_in_this_method": false}, "notes_on_the_results": {"notes": ["Both edges belong to the majority spin.", "The remaining notes are on the crystal's structure and ground state.", "The magnetic order is undecided, since the lowest states are too close to rank with confidence.", "A distortion to a lower symmetry shifts atoms by up to 0.02 Å, which is averaged out in the structure that is given.", "Calculated moments can open a gap as narrow as this crystal's in one that is really a metal, as r²SCAN's do in TaSe₂, though a real gap may also be wider."]}, "run_times": {"this_property": ["HSE06 single point with band energies (24 atoms, 12 k-points, bands at 10 k-points, spin-polarised): 4.5 min on 16 vCPUs (AMD EPYC)."]}}